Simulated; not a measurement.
{"material": "CrB on O-terminated diamond(111)", "family": "contacts to diamond", "design": {"semiconductor": "diamond", "face": "(111)", "contact": "CrB", "termination": "O"}, "name": "CrB on O-terminated diamond(111)", "semiconductor": "diamond", "semiconductor_face": "(111)", "contact": "CrB", "contact_structure": "relaxed from COD 9008948", "contact_space_group": "Cmcm", "spin": "none, so any magnetic order is left out", "terminating_element": "O", "segregated_element": null, "method": "Periodic cells of alternating semiconductor and contact, each with two interfaces and its own orientation of the contact, which takes the strain. The learned potential PET-MAD chose each cell's endings and arrangement. Our DFT code then relaxed all but the semiconductor's middle in r²SCAN (PAW, 480 eV). A barrier joins r²SCAN's Fermi level to the bulk's HSE06 band edges through the electrostatic potential in that middle, with spin–orbit coupling in the valence edge. It and the interface energy are means of the cell's two interfaces. The interface energy is against the bulk semiconductor and the strained contact, whose strain energy is the learned potential's, at the chemical potentials given, which are in the middle of any range that is left free, and against the pure element for any added atoms. That with no reservoir has each cell at the potentials that favour it least, of those that the two crystals allow. A relaxation has settled once its forces are under 0.12 eV/Å and the next step promises under 0.03 eV, or once they are under 0.35 eV/Å and two steps have gained under 0.03 eV.", "check_against_measurements": {"summary": "This method failed its comparison with measurements on such contacts. Against published hole barriers of 38 contacts on bare or terminated diamond, it was 0.62 eV off (root mean square), and 0.31 eV too high on average. The difference between two contacts or terminations was 0.66 eV off, which ties with the 0.67 eV of predicting none. Compounds and interface energies are unchecked. That comparison came before terminated faces were made to keep their order, and a rerun of most of those cases was no better. The calculated gap is 5.30 eV, against a measured 5.47 (as quoted by Baumann and Nemanich, Journal of Applied Physics 83, 2072, 1998). So these values are this method's, and aren't known to be a real contact's.", "properties": {}}, "notes": ["the interface energy includes the added atoms' binding, against their own gas or crystal, so it can be negative", "every interface is clean and at 0 K; the search lets the outer 3 to 4 Å of each crystal mix, which for a reactive metal can take up most or all of the contact, as that may be only 11 Å thick", "the search is short and can miss the lowest arrangement, and the barriers have no image lowering or band bending", "the k-mesh is shifted to leave out the zone's centre, so states at a band's very edge aren't sampled; a negative barrier means that the Fermi level lies in the band, and its size is rough", "VASP supplied the band edges' small steps from the k-mesh to the true extrema, and the spin–orbit shift", "each face has one terminating atom for each of its outer atoms, and the search favoured arrangements that keep that layer on it under the contact"], "electron_barrier_eV": 2.86, "hole_barrier_eV": 2.44, "hse06_band_gap_eV": 5.3, "interface_energy_J_per_m2": -3.3, "interface_energy_with_no_reservoir_J_per_m2": -2.7, "values_are": "means over the cells", "cells_without_a_result": 0, "barrier_standard_error_eV": 0.37, "barrier_standard_error_is": "from the 0.52 eV by which such a contact's cells usually scatter", "chemical_potentials_against_the_elements_eV": {"C": 0.0, "Cr": -0.54, "B": -0.54}, "cells": [{"contact_face": "(021)", "contact_strains_percent": [4.5, -0.7], "area_angstrom2": 43.9, "formula": "C176B30Cr36O16", "electron_barrier_eV": 2.85, "hole_barrier_eV": 2.44, "interface_energy_J_per_m2": -3.3, "k_mesh": [6, 4, 1], "largest_force_eV_per_angstrom": 0.231, "relaxation_settled": true, "thickest_mixed_layer_angstrom": 0.0, "contact_atoms": 66, "contact_atoms_over_3.6_angstrom_from_the_semiconductors": 54, "structure_from_the_learned_potential": {"lattice_angstrom": [[-5.035, 0.0, 0.0], [2.518, -8.722, 0.0], [-1.354, 0.303, 38.008]], "species": ["B", "B", "B", "Cr", "Cr", "Cr", "Cr", "Cr", "Cr", "B", "B", "B", "B", "B", "B", "Cr", "Cr", "Cr", "Cr", "Cr", "Cr", "O", "O", "O", "O", "O", "O", "O", "O", "C", "C", "C", "C", "C", "C", "C", "C", "C", "C", "C", "C", "C", "C", "C", "C", "C", "C", "C", "C", "C", "C", "C", "C", "C", "C", "C", "C", "C", "C", "C", "C", "C", "C", "C", "C", "C", "C", "C", "C", "C", "C", "C", "C", "C", "C", "C", "C", "C", "C", "C", "C", "C", "C", "C", "C", "C", "C", "C", "C", "C", "C", "C", "C", "C", "C", "C", "C", "C", "C", "C", "C", "C", "C", "C", "C", "C", "C", "C", "C", "C", "C", "C", "C", "C", "C", "C", "C", "C", "C", "C", "C", "C", "C", "C", "C", "C", "C", "C", "C", "C", "C", "C", "C", "C", "C", "C", "C", "C", "C", "C", "C", "C", "C", "C", "C", "C", "C", "C", "C", "C", "C", "C", "C", "C", "C", "C", "C", "C", "C", "C", "C", "C", "C", "C", "C", "C", "C", "C", "C", "C", "C", "C", "C", "C", "C", "C", "C", "C", "C", "C", "C", "C", "C", "C", "C", "C", "C", "C", "C", "C", "C", "C", "C", "C", "C", "C", "C", "C", "C", "C", "C", "C", "C", "C", "C", "O", "O", "O", "O", "O", "O", "O", "O", "Cr", "Cr", "Cr", "Cr", "Cr", "Cr", "B", "B", "B", "B", "B", "B", "Cr", "Cr", "Cr", "Cr", "Cr", "Cr", "B", "B", "B", "B", "B", "B", "Cr", "Cr", "Cr", "Cr", "Cr", "Cr", "B", "B", "B", "B", "B", "B", "Cr", "Cr", "Cr", "Cr", "Cr", "Cr", "B", "B", "B"], "cartesian_positions_angstrom": [[-2.53, -8.49, -16.451], [-4.232, -2.662, -16.442], [-3.412, -5.565, -16.403], [-3.327, -0.806, -15.679], [-1.687, -6.621, -15.638], [-2.551, -3.731, -15.63], [-0.843, -1.608, -15.465], [0.872, -7.407, -15.457], [-0.051, -4.466, -15.394], [-2.407, -8.491, -14.712], [-4.162, -2.541, -14.695], [-3.385, -5.579, -14.6], [-0.702, -7.906, -14.237], [-2.51, -2.153, -14.226], [-1.814, -5.121, -14.188], [-0.082, -5.918, -13.279], [-1.392, -0.583, -13.229], [-1.126, -3.489, -13.215], [-3.611, -3.776, -13.188], [-2.487, -7.138, -13.179], [-3.893, -0.847, -13.156], [0.057, -4.387, -11.975], [1.242, -6.524, -11.942], [2.46, -8.691, -11.945], [-1.244, -2.114, -11.935], [-2.608, 0.002, -11.928], [-2.404, -4.352, -11.911], [-3.776, -2.254, -11.907], [-1.262, -6.537, -11.901], [1.257, -6.543, -10.542], [-1.254, -2.162, -10.538], [0.022, -4.363, -10.526], [-2.542, -0.019, -10.52], [-2.488, -4.352, -10.516], [-3.773, -2.195, -10.518], [-1.261, -6.537, -10.516], [2.497, -8.713, -10.506], [0.005, -5.819, -10.018], [-1.243, -3.624, -10.015], [1.236, -8.0, -10.02], [-3.763, -3.636, -10.007], [-2.515, -5.813, -10.006], [-0.0, -1.452, -10.01], [-1.261, -7.997, -10.006], [-2.52, -1.451, -10.004], [0.004, -5.817, -8.473], [-1.246, -3.63, -8.47], [-2.519, -5.817, -8.464], [-3.773, -3.637, -8.468], [1.253, -7.993, -8.471], [-2.517, -1.456, -8.469], [-1.267, -7.994, -8.462], [0.003, -1.452, -8.472], [-1.252, -5.087, -7.96], [0.004, -2.905, -7.948], [-2.513, -2.907, -7.957], [-0.002, -7.272, -7.959], [1.259, -5.088, -7.954], [-2.522, -7.271, -7.949], [-3.778, -0.727, -7.954], [-1.257, -0.726, -7.956], [-1.258, -5.087, -6.42], [0.004, -2.908, -6.412], [1.263, -5.09, -6.417], [-2.514, -2.906, -6.42], [0.003, -7.275, -6.418], [-2.522, -7.265, -6.411], [-1.257, -0.726, -6.417], [-3.777, -0.729, -6.416], [0.003, -4.364, -5.907], [-2.516, -4.357, -5.906], [1.255, -6.542, -5.906], [-1.253, -6.542, -5.911], [-1.256, -2.18, -5.902], [-3.774, -2.182, -5.899], [2.518, -8.72, -5.906], [0.001, -8.727, -5.902], [0.001, -4.365, -4.363], [-2.516, -4.365, -4.362], [1.262, -6.541, -4.365], [-2.515, -8.714, -4.363], [-1.255, -2.184, -4.355], [-3.775, -2.184, -4.357], [-1.258, -6.542, -4.363], [0.0, -8.72, -4.359], [0.004, -1.447, -3.85], [1.258, -7.992, -3.851], [0.005, -5.818, -3.848], [-2.516, -1.454, -3.849], [-1.255, -7.994, -3.846], [-2.517, -5.816, -3.848], [-3.774, -3.638, -3.85], [-1.258, -3.64, -3.848], [0.0, -1.454, -2.313], [1.259, -7.995, -2.313], [0.0, -5.814, -2.313], [-2.518, -1.454, -2.313], [-1.259, -7.995, -2.313], [-2.518, -5.814, -2.313], [-3.777, -3.634, -2.313], [-1.259, -3.634, -2.313], [-3.777, -0.727, -1.799], [-2.518, -7.268, -1.799], [1.259, -5.088, -1.799], [-1.259, -0.727, -1.799], [0.0, -7.268, -1.799], [-1.259, -5.088, -1.799], [-2.518, -2.907, -1.799], [0.0, -2.907, -1.799], [-3.777, -0.727, -0.257], [-2.518, -7.268, -0.257], [1.259, -5.088, -0.257], [-1.259, -0.727, -0.257], [0.0, -7.268, -0.257], [-1.259, -5.088, -0.257], [-2.518, -2.907, -0.257], [0.0, -2.907, -0.257], [-2.518, 0.0, 0.257], [-1.259, -6.541, 0.257], [-2.518, -4.361, 0.257], [0.0, 0.0, 0.257], [1.259, -6.541, 0.257], [0.0, -4.361, 0.257], [-1.259, -2.18, 0.257], [-3.777, -2.18, 0.257], [-2.518, 0.0, 1.799], [-1.259, -6.541, 1.799], [-2.518, -4.361, 1.799], [0.0, 0.0, 1.799], [1.259, -6.541, 1.799], [0.0, -4.361, 1.799], [-1.259, -2.18, 1.799], [-3.777, -2.18, 1.799], [1.259, -7.995, 2.313], [0.0, -5.814, 2.313], [-1.259, -3.634, 2.313], [-1.259, -7.995, 2.313], [-2.518, -5.814, 2.313], [-3.777, -3.634, 2.313], [0.0, -1.454, 2.313], [-2.518, -1.454, 2.313], [1.255, -7.999, 3.851], [-0.003, -5.811, 3.852], [-1.262, -3.633, 3.852], [-1.264, -8.001, 3.847], [-2.522, -5.814, 3.851], [-3.783, -3.632, 3.85], [-0.007, -1.457, 3.848], [-2.52, -1.456, 3.848], [-1.262, -0.729, 4.364], [-3.781, -0.731, 4.368], [-0.006, -7.269, 4.357], [-2.52, -7.27, 4.359], [1.258, -5.085, 4.362], [-1.263, -5.087, 4.363], [-0.003, -2.908, 4.366], [-2.521, -2.908, 4.364], [-2.524, -7.268, 5.901], [-0.005, -7.269, 5.902], [-3.78, -0.729, 5.914], [-1.262, -0.728, 5.904], [-1.265, -5.087, 5.906], [1.254, -5.092, 5.906], [-0.003, -2.911, 5.908], [-2.52, -2.911, 5.91], [-2.522, -8.722, 6.417], [-0.001, -8.723, 6.418], [1.254, -6.546, 6.422], [-1.266, -6.54, 6.415], [-0.004, -4.362, 6.42], [-2.523, -4.364, 6.423], [-1.259, -2.181, 6.421], [-3.779, -2.184, 6.421], [-5.039, -0.0, 7.956], [-0.005, -8.726, 7.956], [1.252, -6.542, 7.96], [-1.269, -6.543, 7.955], [-0.005, -4.363, 7.958], [-1.259, -2.184, 7.961], [-2.524, -4.368, 7.962], [-3.776, -2.178, 7.962], [-1.262, -7.994, 8.467], [1.254, -7.999, 8.466], [-0.009, -5.815, 8.47], [-2.511, -1.455, 8.471], [-2.531, -5.821, 8.476], [0.002, -1.453, 8.475], [-1.261, -3.637, 8.474], [-3.78, -3.635, 8.473], [-1.262, -7.992, 10.002], [-0.018, -5.813, 10.01], [-2.513, -1.452, 10.01], [1.253, -8.0, 10.008], [-2.542, -5.828, 10.021], [-1.266, -3.64, 10.014], [0.012, -1.454, 10.026], [-3.785, -3.634, 10.019], [-1.244, -0.732, 10.509], [-0.006, -7.257, 10.52], [-1.292, -5.105, 10.52], [-2.519, -2.909, 10.52], [1.235, -5.086, 10.525], [-3.753, -0.708, 10.527], [-2.526, -7.287, 10.534], [0.0, -2.911, 10.548], [-2.518, -2.92, 11.904], [-0.004, -7.2, 11.91], [-1.382, -5.106, 11.914], [-3.681, -0.723, 11.928], [-2.535, -7.342, 11.931], [0.007, -2.923, 11.946], [-1.209, -0.759, 11.949], [1.196, -5.076, 11.974], [0.114, -8.599, 13.164], [-1.298, -2.317, 13.184], [-0.168, -5.676, 13.191], [-2.652, -5.964, 13.213], [-4.904, -0.143, 13.233], [-3.704, -3.53, 13.278], [-1.977, -4.324, 14.194], [-1.279, -7.295, 14.232], [-3.086, -1.548, 14.24], [-0.402, -3.868, 14.604], [0.365, -6.912, 14.703], [-1.381, -0.962, 14.715], [1.295, -4.984, 15.399], [0.372, -2.04, 15.466], [2.084, -7.839, 15.472], [-1.242, -5.714, 15.631], [-2.103, -2.828, 15.646], [-0.467, -8.649, 15.681], [-0.378, -3.884, 16.408], [0.436, -6.788, 16.447], [-1.263, -0.959, 16.456], [-2.983, -6.276, 16.962], [-4.686, -0.471, 16.97], [-3.82, -3.388, 16.942], [-1.299, -7.333, 17.778], [-2.978, -1.542, 17.775], [-2.118, -4.438, 17.764], [0.379, -5.218, 17.932], [1.205, -8.118, 17.951], [-0.465, -2.324, 17.939], [-2.959, -6.267, 18.738], [-4.64, -0.462, 18.739], [-3.797, -3.379, 18.728], [-1.35, -5.769, 19.286], [-0.508, -8.685, 19.274], [-2.188, -2.88, 19.276], [0.353, -6.822, 20.075], [-1.319, -1.029, 20.062], [-0.49, -3.929, 20.081], [-3.029, -4.709, 20.25], [-2.17, -7.605, 20.241], [-3.849, -1.812, 20.237], [-1.327, -5.76, 21.072], [-0.462, -8.675, 21.044], [-2.165, -2.871, 21.051]]}, "structure_relaxed_in_r2scan": {"lattice_angstrom": [[-5.035, 0.0, 0.0], [2.518, -8.722, 0.0], [-1.276, 0.35, 38.071]], "species": ["B", "B", "B", "Cr", "Cr", "Cr", "Cr", "Cr", "Cr", "B", "B", "B", "B", "B", "B", "Cr", "Cr", "Cr", "Cr", "Cr", "Cr", "O", "O", "O", "O", "O", "O", "O", "O", "C", "C", "C", "C", "C", "C", "C", "C", "C", "C", "C", "C", "C", "C", "C", "C", "C", "C", "C", "C", "C", "C", "C", "C", "C", "C", "C", "C", "C", "C", "C", "C", "C", "C", "C", "C", "C", "C", "C", "C", "C", "C", "C", "C", "C", "C", "C", "C", "C", "C", "C", "C", "C", "C", "C", "C", "C", "C", "C", "C", "C", "C", "C", "C", "C", "C", "C", "C", "C", "C", "C", "C", "C", "C", "C", "C", "C", "C", "C", "C", "C", "C", "C", "C", "C", "C", "C", "C", "C", "C", "C", "C", "C", "C", "C", "C", "C", "C", "C", "C", "C", "C", "C", "C", "C", "C", "C", "C", "C", "C", "C", "C", "C", "C", "C", "C", "C", "C", "C", "C", "C", "C", "C", "C", "C", "C", "C", "C", "C", "C", "C", "C", "C", "C", "C", "C", "C", "C", "C", "C", "C", "C", "C", "C", "C", "C", "C", "C", "C", "C", "C", "C", "C", "C", "C", "C", "C", "C", "C", "C", "C", "C", "C", "C", "C", "C", "C", "C", "C", "C", "C", "C", "C", "C", "C", "C", "O", "O", "O", "O", "O", "O", "O", "O", "Cr", "Cr", "Cr", "Cr", "Cr", "Cr", "B", "B", "B", "B", "B", "B", "Cr", "Cr", "Cr", "Cr", "Cr", "Cr", "B", "B", "B", "B", "B", "B", "Cr", "Cr", "Cr", "Cr", "Cr", "Cr", "B", "B", "B", "B", "B", "B", "Cr", "Cr", "Cr", "Cr", "Cr", "Cr", "B", "B", "B"], "cartesian_positions_angstrom": [[-2.576, -8.506, -16.468], [-4.274, -2.686, -16.453], [-3.439, -5.592, -16.433], [-3.389, -0.835, -15.72], [-1.729, -6.645, -15.696], [-2.581, -3.746, -15.674], [-0.903, -1.626, -15.536], [0.825, -7.423, -15.497], [-0.067, -4.516, -15.467], [-2.464, -8.522, -14.723], [-4.229, -2.566, -14.687], [-3.398, -5.613, -14.629], [-0.73, -7.914, -14.274], [-2.559, -2.184, -14.246], [-1.829, -5.118, -14.213], [-0.112, -5.918, -13.275], [-1.389, -0.692, -13.205], [-1.089, -3.501, -13.234], [-3.598, -3.861, -13.236], [-2.449, -7.121, -13.205], [-3.892, -0.817, -13.176], [0.065, -4.398, -11.981], [1.238, -6.532, -11.952], [2.452, -8.693, -11.951], [-1.271, -2.127, -11.922], [-2.608, 0.004, -11.929], [-2.386, -4.345, -11.914], [-3.787, -2.258, -11.92], [-1.256, -6.532, -11.889], [1.254, -6.538, -10.563], [-1.257, -2.165, -10.538], [0.021, -4.364, -10.539], [-2.541, -0.018, -10.541], [-2.488, -4.342, -10.538], [-3.778, -2.193, -10.546], [-1.26, -6.536, -10.523], [2.498, -8.714, -10.526], [0.005, -5.812, -10.023], [-1.24, -3.625, -10.027], [1.243, -7.993, -10.03], [-3.766, -3.635, -10.024], [-2.518, -5.807, -10.022], [0.0, -1.45, -10.021], [-1.266, -7.995, -10.018], [-2.523, -1.461, -10.013], [0.003, -5.811, -8.478], [-1.248, -3.633, -8.484], [-2.52, -5.809, -8.482], [-3.769, -3.639, -8.481], [1.254, -7.995, -8.482], [-2.52, -1.452, -8.476], [-1.266, -7.996, -8.477], [0.002, -1.452, -8.478], [-1.257, -5.086, -7.965], [0.006, -2.909, -7.968], [-2.512, -2.907, -7.97], [-0.002, -7.268, -7.97], [1.262, -5.088, -7.962], [-2.521, -7.264, -7.964], [-3.779, -0.724, -7.957], [-1.259, -0.727, -7.963], [-1.259, -5.087, -6.424], [0.0, -2.907, -6.427], [1.259, -5.084, -6.423], [-2.515, -2.909, -6.428], [-0.003, -7.266, -6.426], [-2.519, -7.263, -6.421], [-1.26, -0.725, -6.422], [-3.777, -0.73, -6.418], [-0.001, -4.36, -5.908], [-2.517, -4.36, -5.909], [1.256, -6.537, -5.912], [-1.258, -6.538, -5.91], [-1.259, -2.18, -5.91], [-3.775, -2.185, -5.908], [2.517, -8.72, -5.911], [-0.001, -8.72, -5.911], [-0.0, -4.363, -4.365], [-2.516, -4.364, -4.368], [1.258, -6.541, -4.371], [-2.52, -8.721, -4.37], [-1.26, -2.177, -4.368], [-3.776, -2.18, -4.366], [-1.26, -6.539, -4.37], [0.0, -8.716, -4.369], [0.0, -1.452, -3.854], [1.26, -7.992, -3.853], [-0.001, -5.818, -3.854], [-2.519, -1.449, -3.855], [-1.261, -7.992, -3.855], [-2.518, -5.818, -3.854], [-3.775, -3.635, -3.854], [-1.259, -3.631, -3.855], [0.0, -1.454, -2.313], [1.259, -7.995, -2.313], [0.0, -5.814, -2.313], [-2.518, -1.454, -2.313], [-1.259, -7.995, -2.313], [-2.518, -5.814, -2.313], [-3.777, -3.634, -2.313], [-1.259, -3.634, -2.313], [-3.777, -0.727, -1.799], [-2.518, -7.268, -1.799], [1.259, -5.088, -1.799], [-1.259, -0.727, -1.799], [0.0, -7.268, -1.799], [-1.259, -5.088, -1.799], [-2.518, -2.907, -1.799], [0.0, -2.907, -1.799], [-3.777, -0.727, -0.257], [-2.518, -7.268, -0.257], [1.259, -5.088, -0.257], [-1.259, -0.727, -0.257], [0.0, -7.268, -0.257], [-1.259, -5.088, -0.257], [-2.518, -2.907, -0.257], [0.0, -2.907, -0.257], [-2.518, 0.0, 0.257], [-1.259, -6.541, 0.257], [-2.518, -4.361, 0.257], [0.0, 0.0, 0.257], [1.259, -6.541, 0.257], [0.0, -4.361, 0.257], [-1.259, -2.18, 0.257], [-3.777, -2.18, 0.257], [-2.518, 0.0, 1.799], [-1.259, -6.541, 1.799], [-2.518, -4.361, 1.799], [0.0, 0.0, 1.799], [1.259, -6.541, 1.799], [0.0, -4.361, 1.799], [-1.259, -2.18, 1.799], [-3.777, -2.18, 1.799], [1.259, -7.995, 2.313], [0.0, -5.814, 2.313], [-1.259, -3.634, 2.313], [-1.259, -7.995, 2.313], [-2.518, -5.814, 2.313], [-3.777, -3.634, 2.313], [0.0, -1.454, 2.313], [-2.518, -1.454, 2.313], [1.259, -7.992, 3.854], [0.0, -5.814, 3.852], [-1.258, -3.636, 3.855], [-1.257, -7.993, 3.855], [-2.52, -5.815, 3.855], [-3.775, -3.634, 3.855], [0.003, -1.454, 3.853], [-2.516, -1.455, 3.856], [-1.255, -0.726, 4.366], [-3.774, -0.726, 4.367], [0.001, -7.264, 4.37], [-2.517, -7.268, 4.371], [1.257, -5.088, 4.37], [-1.259, -5.09, 4.366], [0.001, -2.906, 4.368], [-2.515, -2.909, 4.369], [-2.517, -7.267, 5.912], [-0.004, -7.268, 5.91], [-3.777, -0.73, 5.909], [-1.258, -0.729, 5.909], [-1.259, -5.086, 5.908], [1.258, -5.086, 5.911], [0.001, -2.908, 5.911], [-2.517, -2.907, 5.91], [-2.517, -8.722, 6.423], [-0.0, -8.723, 6.421], [1.255, -6.541, 6.42], [-1.26, -6.537, 6.424], [-0.0, -4.362, 6.426], [-2.517, -4.359, 6.423], [-1.258, -2.182, 6.426], [-3.773, -2.183, 6.427], [-5.033, 0.005, 7.965], [-0.0, -8.719, 7.962], [1.252, -6.545, 7.962], [-1.266, -6.542, 7.965], [-0.002, -4.367, 7.965], [-1.253, -2.182, 7.97], [-2.522, -4.364, 7.967], [-3.777, -2.178, 7.97], [-1.258, -7.991, 8.482], [1.258, -7.997, 8.484], [-0.007, -5.818, 8.48], [-2.512, -1.45, 8.476], [-2.53, -5.82, 8.482], [0.006, -1.447, 8.483], [-1.257, -3.64, 8.477], [-3.782, -3.635, 8.478], [-1.251, -7.989, 10.018], [-0.011, -5.813, 10.022], [-2.509, -1.452, 10.018], [1.258, -7.998, 10.026], [-2.536, -5.822, 10.026], [-1.259, -3.638, 10.016], [0.015, -1.456, 10.03], [-3.782, -3.637, 10.023], [-1.238, -0.733, 10.526], [0.002, -7.254, 10.547], [-1.288, -5.103, 10.537], [-2.518, -2.912, 10.524], [1.238, -5.085, 10.538], [-3.755, -0.711, 10.544], [-2.519, -7.282, 10.537], [0.005, -2.91, 10.563], [-2.524, -2.918, 11.89], [0.007, -7.193, 11.921], [-1.393, -5.105, 11.914], [-3.687, -0.738, 11.931], [-2.505, -7.324, 11.921], [0.021, -2.916, 11.952], [-1.194, -0.756, 11.951], [1.193, -5.051, 11.98], [0.114, -8.633, 13.177], [-1.329, -2.328, 13.205], [-0.179, -5.59, 13.235], [-2.689, -5.949, 13.233], [-4.905, -0.038, 13.206], [-3.667, -3.532, 13.275], [-1.951, -4.332, 14.213], [-1.222, -7.266, 14.246], [-3.05, -1.536, 14.273], [-0.383, -3.837, 14.628], [0.447, -6.885, 14.688], [-1.316, -0.928, 14.723], [1.321, -4.935, 15.467], [0.43, -2.027, 15.497], [2.157, -7.825, 15.536], [-1.2, -5.704, 15.674], [-2.052, -2.806, 15.696], [-0.393, -8.616, 15.719], [-0.342, -3.859, 16.433], [0.493, -6.764, 16.453], [-1.206, -0.945, 16.468], [-2.94, -6.254, 16.995], [-4.633, -0.456, 16.998], [-3.782, -3.358, 16.983], [-1.246, -7.31, 17.802], [-2.927, -1.515, 17.806], [-2.066, -4.406, 17.802], [0.419, -5.19, 17.964], [1.254, -8.105, 17.984], [-0.423, -2.3, 17.982], [-2.909, -6.244, 18.756], [-4.59, -0.438, 18.765], [-3.753, -3.35, 18.753], [-1.305, -5.75, 19.318], [-0.467, -8.663, 19.306], [-2.148, -2.857, 19.314], [0.401, -6.8, 20.088], [-1.276, -0.996, 20.087], [-0.441, -3.911, 20.106], [-2.992, -4.694, 20.268], [-2.131, -7.586, 20.265], [-3.812, -1.791, 20.269], [-1.276, -5.743, 21.088], [-0.425, -8.644, 21.073], [-2.118, -2.847, 21.076]]}}, {"contact_face": "(021)", "contact_strains_percent": [4.5, -0.7], "area_angstrom2": 43.9, "formula": "C160B30Cr36O16", "electron_barrier_eV": 2.86, "hole_barrier_eV": 2.43, "interface_energy_J_per_m2": -3.29, "k_mesh": [6, 4, 1], "largest_force_eV_per_angstrom": 0.337, "relaxation_settled": true, "thickest_mixed_layer_angstrom": 0.0, "contact_atoms": 66, "contact_atoms_over_3.6_angstrom_from_the_semiconductors": 54, "structure_from_the_learned_potential": {"lattice_angstrom": [[-5.035, 0.0, 0.0], [2.518, -8.722, 0.0], [0.099, 1.859, 35.96]], "species": ["B", "B", "B", "Cr", "Cr", "Cr", "Cr", "Cr", "Cr", "B", "B", "B", "B", "B", "B", "Cr", "Cr", "Cr", "Cr", "Cr", "Cr", "O", "O", "O", "O", "O", "O", "O", "O", "C", "C", "C", "C", "C", "C", "C", "C", "C", "C", "C", "C", "C", "C", "C", "C", "C", "C", "C", "C", "C", "C", "C", "C", "C", "C", "C", "C", "C", "C", "C", "C", "C", "C", "C", "C", "C", "C", "C", "C", "C", "C", "C", "C", "C", "C", "C", "C", "C", "C", "C", "C", "C", "C", "C", "C", "C", "C", "C", "C", "C", "C", "C", "C", "C", "C", "C", "C", "C", "C", "C", "C", "C", "C", "C", "C", "C", "C", "C", "C", "C", "C", "C", "C", "C", "C", "C", "C", "C", "C", "C", "C", "C", "C", "C", "C", "C", "C", "C", "C", "C", "C", "C", "C", "C", "C", "C", "C", "C", "C", "C", "C", "C", "C", "C", "C", "C", "C", "C", "C", "C", "C", "C", "C", "C", "C", "C", "C", "C", "C", "C", "C", "C", "C", "C", "C", "C", "C", "C", "C", "C", "C", "C", "C", "C", "C", "C", "C", "C", "C", "C", "C", "C", "C", "C", "C", "C", "C", "C", "C", "O", "O", "O", "O", "O", "O", "O", "O", "Cr", "Cr", "Cr", "Cr", "Cr", "Cr", "B", "B", "B", "B", "B", "B", "Cr", "Cr", "Cr", "Cr", "Cr", "Cr", "B", "B", "B", "B", "B", "B", "Cr", "Cr", "Cr", "Cr", "Cr", "Cr", "B", "B", "B", "B", "B", "B", "Cr", "Cr", "Cr", "Cr", "Cr", "Cr", "B", "B", "B"], "cartesian_positions_angstrom": [[-2.514, -4.578, -16.459], [-3.332, -1.683, -16.447], [-1.628, -7.505, -16.401], [0.803, -3.542, -15.694], [1.68, -6.448, -15.641], [0.022, -0.614, -15.626], [-0.882, -5.657, -15.465], [-1.688, -2.735, -15.469], [0.042, -8.607, -15.389], [-2.636, -4.578, -14.723], [-3.408, -1.81, -14.705], [-1.653, -7.493, -14.597], [0.688, -5.16, -14.239], [-0.017, -2.199, -14.229], [1.805, -7.944, -14.191], [0.079, -7.157, -13.267], [-1.111, -3.785, -13.245], [-1.381, -0.853, -13.205], [-2.552, -5.933, -13.193], [-3.93, -0.589, -13.178], [-3.655, -3.498, -13.166], [-0.049, -8.695, -11.964], [-2.45, -4.386, -11.957], [-1.235, -6.521, -11.949], [-1.28, -2.244, -11.935], [0.098, -4.339, -11.922], [-0.113, 0.005, -11.915], [1.267, -6.524, -11.905], [-3.768, -2.106, -11.907], [-1.25, -6.535, -10.55], [-1.262, -2.197, -10.539], [0.027, -4.339, -10.519], [-0.017, -8.722, -10.519], [-0.031, -0.014, -10.522], [1.259, -6.533, -10.521], [-2.492, -4.36, -10.515], [-3.778, -2.163, -10.52], [-1.273, -7.995, -10.028], [-2.507, -5.812, -10.016], [-3.762, -3.627, -10.017], [-2.518, -1.454, -10.012], [-1.244, -3.634, -10.011], [0.006, -5.803, -10.016], [-0.01, -1.456, -10.001], [1.247, -7.992, -10.006], [-2.51, -5.816, -8.474], [-3.764, -3.628, -8.47], [-1.261, -7.992, -8.477], [0.0, -5.808, -8.474], [-0.006, -1.454, -8.468], [-1.256, -3.635, -8.468], [-2.513, -1.454, -8.467], [1.248, -7.993, -8.468], [-2.511, -2.907, -7.956], [1.264, -5.086, -7.964], [-1.254, -5.086, -7.962], [-0.002, -7.261, -7.959], [-2.52, -7.27, -7.96], [0.002, -2.908, -7.962], [-3.777, -0.726, -7.961], [-1.261, -0.722, -7.952], [-2.517, -2.902, -6.419], [-2.518, -7.27, -6.416], [-0.003, -7.267, -6.416], [1.261, -5.084, -6.418], [-1.258, -5.083, -6.422], [0.005, -2.908, -6.418], [-3.777, -0.728, -6.417], [-1.259, -0.726, -6.415], [-2.514, -4.356, -5.905], [-1.26, -6.536, -5.907], [1.26, -6.54, -5.908], [-3.774, -2.18, -5.903], [-1.258, -2.18, -5.902], [-2.517, -8.723, -5.904], [0.001, -4.36, -5.904], [-0.001, -8.723, -5.902], [-1.26, -6.54, -4.367], [-2.514, -4.364, -4.366], [-3.778, -2.179, -4.368], [-0.0, -4.358, -4.366], [1.261, -6.539, -4.37], [-1.257, -2.182, -4.364], [0.002, -8.721, -4.364], [-2.518, -8.72, -4.367], [0.0, -1.453, -3.851], [1.259, -7.992, -3.855], [0.002, -5.813, -3.857], [-2.518, -1.454, -3.856], [-1.258, -7.995, -3.855], [-2.518, -5.816, -3.852], [-3.774, -3.633, -3.856], [-1.259, -3.634, -3.852], [0.0, -1.454, -2.313], [1.259, -7.995, -2.313], [0.0, -5.814, -2.313], [-2.518, -1.454, -2.313], [-1.259, -7.995, -2.313], [-2.518, -5.814, -2.313], [-3.777, -3.634, -2.313], [-1.259, -3.634, -2.313], [-3.777, -0.727, -1.799], [-2.518, -7.268, -1.799], [1.259, -5.088, -1.799], [-1.259, -0.727, -1.799], [0.0, -7.268, -1.799], [-1.259, -5.088, -1.799], [-2.518, -2.907, -1.799], [0.0, -2.907, -1.799], [-3.777, -0.727, -0.257], [-2.518, -7.268, -0.257], [1.259, -5.088, -0.257], [-1.259, -0.727, -0.257], [0.0, -7.268, -0.257], [-1.259, -5.088, -0.257], [-2.518, -2.907, -0.257], [0.0, -2.907, -0.257], [-2.518, 0.0, 0.257], [-1.259, -6.541, 0.257], [-2.518, -4.361, 0.257], [0.0, 0.0, 0.257], [1.259, -6.541, 0.257], [0.0, -4.361, 0.257], [-1.259, -2.18, 0.257], [-3.777, -2.18, 0.257], [-2.518, 0.0, 1.799], [-1.259, -6.541, 1.799], [-2.518, -4.361, 1.799], [0.0, 0.0, 1.799], [1.259, -6.541, 1.799], [0.0, -4.361, 1.799], [-1.259, -2.18, 1.799], [-3.777, -2.18, 1.799], [1.259, -7.995, 2.313], [0.0, -5.814, 2.313], [-1.259, -3.634, 2.313], [-1.259, -7.995, 2.313], [-2.518, -5.814, 2.313], [-3.777, -3.634, 2.313], [0.0, -1.454, 2.313], [-2.518, -1.454, 2.313], [1.259, -7.996, 3.853], [-0.001, -5.814, 3.855], [-1.26, -3.636, 3.855], [-1.259, -7.996, 3.854], [-2.519, -5.814, 3.854], [-3.779, -3.636, 3.854], [-0.002, -1.449, 3.854], [-2.519, -1.456, 3.852], [1.258, -5.091, 4.367], [-1.26, -5.09, 4.365], [-0.002, -2.903, 4.364], [0.001, -7.269, 4.368], [-3.776, -0.728, 4.366], [-1.264, -0.727, 4.368], [-2.516, -7.268, 4.368], [-2.52, -2.908, 4.368], [1.26, -5.086, 5.901], [-1.261, -5.084, 5.905], [-0.006, -2.903, 5.902], [-3.782, -0.726, 5.904], [-1.265, -0.727, 5.908], [0.001, -7.268, 5.91], [-2.515, -7.271, 5.909], [-2.526, -2.91, 5.907], [0.002, -4.356, 6.414], [-3.784, -2.179, 6.418], [1.266, -6.54, 6.414], [-2.522, -4.364, 6.42], [-0.007, -8.722, 6.422], [-1.272, -2.183, 6.42], [-1.255, -6.538, 6.422], [-5.038, -0.004, 6.426], [0.006, -4.356, 7.951], [1.27, -6.541, 7.954], [-3.792, -2.18, 7.962], [-2.52, -4.362, 7.963], [-1.279, -2.192, 7.966], [-0.006, -0.006, 7.966], [-0.009, -8.722, 7.967], [-1.244, -6.54, 7.975], [0.03, -5.797, 8.464], [-2.541, -1.453, 8.465], [-2.5, -5.816, 8.467], [-1.26, -3.652, 8.469], [1.255, -7.998, 8.466], [-0.031, -1.472, 8.483], [-3.776, -3.62, 8.484], [-1.265, -7.999, 8.494], [1.254, -8.0, 9.849], [0.113, -5.81, 9.856], [-1.248, -3.698, 9.856], [-0.104, -1.476, 9.882], [-3.772, -3.56, 9.88], [-1.28, -8.0, 9.892], [-2.58, -1.431, 9.908], [-2.464, -5.84, 9.914], [-1.383, -2.314, 11.121], [-1.103, -5.222, 11.127], [0.034, -8.589, 11.139], [1.384, -4.946, 11.15], [-3.922, -2.029, 11.196], [-2.594, -7.38, 11.219], [0.714, -6.581, 12.138], [0.017, -3.613, 12.18], [-0.693, -0.639, 12.189], [-0.862, -7.032, 12.546], [-1.627, -4.0, 12.656], [-2.399, -1.221, 12.67], [-2.558, -5.922, 13.341], [-4.154, -0.141, 13.414], [-3.347, -3.069, 13.42], [-0.02, -5.192, 13.58], [0.837, -8.073, 13.596], [-0.795, -2.26, 13.632], [-0.887, -7.019, 14.353], [-1.7, -4.12, 14.397], [-2.518, -1.224, 14.407], [-2.48, -7.518, 14.889], [-3.316, -4.633, 14.91], [-4.13, -1.714, 14.919], [0.854, -6.469, 15.712], [0.037, -3.574, 15.726], [-0.803, -0.642, 15.722], [-0.8, -8.578, 15.888], [-1.642, -5.689, 15.881], [-2.469, -2.79, 15.9], [-2.503, -7.527, 16.675], [-3.34, -4.641, 16.686], [-4.177, -1.722, 16.687], [0.924, -8.026, 17.225], [0.088, -5.139, 17.236], [-0.756, -2.222, 17.222], [-0.774, -6.977, 18.031], [-1.616, -4.087, 18.024], [-2.463, -1.154, 18.008], [0.066, -0.369, 18.185], [1.766, -6.197, 18.2], [0.906, -3.302, 18.188], [0.9, -8.034, 19.001], [0.064, -5.148, 19.023], [-0.804, -2.229, 18.989]]}, "structure_relaxed_in_r2scan": {"lattice_angstrom": [[-5.035, 0.0, 0.0], [2.518, -8.722, 0.0], [0.007, 1.814, 36.031]], "species": ["B", "B", "B", "Cr", "Cr", "Cr", "Cr", "Cr", "Cr", "B", "B", "B", "B", "B", "B", "Cr", "Cr", "Cr", "Cr", "Cr", "Cr", "O", "O", "O", "O", "O", "O", "O", "O", "C", "C", "C", "C", "C", "C", "C", "C", "C", "C", "C", "C", "C", "C", "C", "C", "C", "C", "C", "C", "C", "C", "C", "C", "C", "C", "C", "C", "C", "C", "C", "C", "C", "C", "C", "C", "C", "C", "C", "C", "C", "C", "C", "C", "C", "C", "C", "C", "C", "C", "C", "C", "C", "C", "C", "C", "C", "C", "C", "C", "C", "C", "C", "C", "C", "C", "C", "C", "C", "C", "C", "C", "C", "C", "C", "C", "C", "C", "C", "C", "C", "C", "C", "C", "C", "C", "C", "C", "C", "C", "C", "C", "C", "C", "C", "C", "C", "C", "C", "C", "C", "C", "C", "C", "C", "C", "C", "C", "C", "C", "C", "C", "C", "C", "C", "C", "C", "C", "C", "C", "C", "C", "C", "C", "C", "C", "C", "C", "C", "C", "C", "C", "C", "C", "C", "C", "C", "C", "C", "C", "C", "C", "C", "C", "C", "C", "C", "C", "C", "C", "C", "C", "C", "C", "C", "C", "C", "C", "C", "C", "O", "O", "O", "O", "O", "O", "O", "O", "Cr", "Cr", "Cr", "Cr", "Cr", "Cr", "B", "B", "B", "B", "B", "B", "Cr", "Cr", "Cr", "Cr", "Cr", "Cr", "B", "B", "B", "B", "B", "B", "Cr", "Cr", "Cr", "Cr", "Cr", "Cr", "B", "B", "B", "B", "B", "B", "Cr", "Cr", "Cr", "Cr", "Cr", "Cr", "B", "B", "B"], "cartesian_positions_angstrom": [[-2.456, -4.571, -16.48], [-3.276, -1.666, -16.464], [-1.589, -7.485, -16.439], [0.875, -3.518, -15.73], [1.736, -6.43, -15.708], [0.066, -0.607, -15.682], [-0.819, -5.652, -15.505], [-1.613, -2.73, -15.544], [0.071, -8.561, -15.467], [-2.565, -4.555, -14.736], [-3.327, -1.788, -14.704], [-1.63, -7.464, -14.634], [0.738, -5.161, -14.282], [0.041, -2.17, -14.258], [1.833, -7.954, -14.222], [0.12, -7.162, -13.271], [-1.116, -3.672, -13.227], [-1.415, -0.843, -13.231], [-2.574, -5.954, -13.22], [-3.936, -0.507, -13.235], [-3.648, -3.528, -13.194], [-0.056, -8.684, -11.976], [-2.438, -4.382, -11.976], [-1.235, -6.53, -11.956], [-1.243, -2.234, -11.929], [0.102, -4.343, -11.945], [-0.117, -0.014, -11.914], [1.277, -6.533, -11.894], [-3.768, -2.102, -11.934], [-1.255, -6.542, -10.567], [-1.252, -2.192, -10.544], [0.035, -4.348, -10.555], [-0.02, -8.715, -10.542], [-0.032, -0.022, -10.539], [1.265, -6.539, -10.528], [-2.493, -4.365, -10.545], [-3.776, -2.164, -10.56], [-1.279, -8.001, -10.041], [-2.506, -5.812, -10.031], [-3.752, -3.622, -10.039], [-2.517, -1.45, -10.034], [-1.241, -3.638, -10.028], [0.003, -5.813, -10.029], [-0.0, -1.46, -10.01], [1.245, -7.999, -10.018], [-2.511, -5.819, -8.484], [-3.766, -3.631, -8.492], [-1.265, -7.999, -8.491], [0.001, -5.815, -8.489], [0.0, -1.456, -8.476], [-1.252, -3.635, -8.481], [-2.515, -1.447, -8.484], [1.252, -7.998, -8.479], [-2.513, -2.905, -7.974], [1.263, -5.085, -7.976], [-1.254, -5.089, -7.966], [-0.006, -7.27, -7.968], [-2.52, -7.272, -7.969], [0.008, -2.908, -7.973], [-3.778, -0.729, -7.968], [-1.257, -0.729, -7.964], [-2.514, -2.905, -6.428], [-2.517, -7.267, -6.426], [-0.004, -7.267, -6.422], [1.261, -5.088, -6.432], [-1.255, -5.088, -6.422], [0.007, -2.913, -6.431], [-3.777, -0.728, -6.426], [-1.255, -0.729, -6.424], [-2.516, -4.361, -5.912], [-1.262, -6.54, -5.906], [1.26, -6.542, -5.915], [-3.776, -2.181, -5.914], [-1.251, -2.184, -5.913], [-2.515, -8.719, -5.913], [0.003, -4.362, -5.91], [0.0, -8.725, -5.91], [-1.26, -6.544, -4.365], [-2.516, -4.361, -4.368], [-3.776, -2.181, -4.373], [0.001, -4.358, -4.368], [1.26, -6.54, -4.372], [-1.257, -2.18, -4.371], [-0.001, -8.724, -4.366], [-2.514, -8.722, -4.372], [0.002, -1.454, -3.856], [1.262, -7.994, -3.857], [0.0, -5.813, -3.857], [-2.517, -1.458, -3.855], [-1.259, -7.996, -3.851], [-2.518, -5.814, -3.853], [-3.775, -3.633, -3.855], [-1.258, -3.632, -3.855], [0.0, -1.454, -2.313], [1.259, -7.995, -2.313], [0.0, -5.814, -2.313], [-2.518, -1.454, -2.313], [-1.259, -7.995, -2.313], [-2.518, -5.814, -2.313], [-3.777, -3.634, -2.313], [-1.259, -3.634, -2.313], [-3.777, -0.727, -1.799], [-2.518, -7.268, -1.799], [1.259, -5.088, -1.799], [-1.259, -0.727, -1.799], [0.0, -7.268, -1.799], [-1.259, -5.088, -1.799], [-2.518, -2.907, -1.799], [0.0, -2.907, -1.799], [-3.777, -0.727, -0.257], [-2.518, -7.268, -0.257], [1.259, -5.088, -0.257], [-1.259, -0.727, -0.257], [0.0, -7.268, -0.257], [-1.259, -5.088, -0.257], [-2.518, -2.907, -0.257], [0.0, -2.907, -0.257], [-2.518, 0.0, 0.257], [-1.259, -6.541, 0.257], [-2.518, -4.361, 0.257], [0.0, 0.0, 0.257], [1.259, -6.541, 0.257], [0.0, -4.361, 0.257], [-1.259, -2.18, 0.257], [-3.777, -2.18, 0.257], [-2.518, 0.0, 1.799], [-1.259, -6.541, 1.799], [-2.518, -4.361, 1.799], [0.0, 0.0, 1.799], [1.259, -6.541, 1.799], [0.0, -4.361, 1.799], [-1.259, -2.18, 1.799], [-3.777, -2.18, 1.799], [1.259, -7.995, 2.313], [0.0, -5.814, 2.313], [-1.259, -3.634, 2.313], [-1.259, -7.995, 2.313], [-2.518, -5.814, 2.313], [-3.777, -3.634, 2.313], [0.0, -1.454, 2.313], [-2.518, -1.454, 2.313], [1.261, -7.995, 3.857], [-0.0, -5.817, 3.854], [-1.257, -3.635, 3.855], [-1.256, -7.995, 3.854], [-2.517, -5.814, 3.853], [-3.776, -3.636, 3.854], [-0.001, -1.455, 3.855], [-2.517, -1.457, 3.856], [1.259, -5.089, 4.367], [-1.259, -5.088, 4.366], [0.001, -2.908, 4.369], [0.002, -7.268, 4.372], [-3.775, -0.728, 4.364], [-1.261, -0.729, 4.371], [-2.513, -7.267, 4.368], [-2.517, -2.912, 4.37], [1.256, -5.085, 5.907], [-1.257, -5.087, 5.91], [-0.008, -2.907, 5.912], [-3.784, -0.728, 5.906], [-1.263, -0.729, 5.916], [0.002, -7.271, 5.916], [-2.512, -7.275, 5.914], [-2.525, -2.91, 5.917], [-0.001, -4.357, 6.421], [-3.787, -2.18, 6.424], [1.266, -6.538, 6.418], [-2.52, -4.369, 6.427], [-0.008, -8.726, 6.43], [-1.269, -2.183, 6.432], [-1.254, -6.54, 6.431], [-5.036, -0.009, 6.433], [-0.001, -4.36, 7.956], [1.273, -6.538, 7.958], [-3.796, -2.184, 7.97], [-2.518, -4.366, 7.976], [-1.286, -2.191, 7.98], [-0.004, -0.004, 7.972], [-0.013, -8.723, 7.976], [-1.241, -6.54, 7.984], [0.031, -5.798, 8.486], [-2.548, -1.453, 8.486], [-2.497, -5.822, 8.485], [-1.261, -3.65, 8.501], [1.255, -7.996, 8.473], [-0.034, -1.47, 8.493], [-3.783, -3.629, 8.489], [-1.268, -7.997, 8.516], [1.241, -8.006, 9.835], [0.116, -5.808, 9.861], [-1.271, -3.716, 9.876], [-0.104, -1.472, 9.883], [-3.795, -3.585, 9.874], [-1.291, -8.017, 9.904], [-2.602, -1.432, 9.918], [-2.468, -5.858, 9.92], [-1.39, -2.289, 11.136], [-1.102, -5.31, 11.177], [0.055, -8.584, 11.164], [1.413, -4.973, 11.177], [-3.923, -2.142, 11.171], [-2.638, -7.378, 11.217], [0.684, -6.583, 12.166], [-0.041, -3.647, 12.201], [-0.737, -0.655, 12.225], [-0.886, -7.074, 12.577], [-1.707, -4.028, 12.648], [-2.469, -1.261, 12.679], [-2.587, -5.976, 13.41], [-4.214, -0.165, 13.448], [-3.42, -3.086, 13.486], [-0.064, -5.209, 13.626], [0.784, -8.107, 13.651], [-0.873, -2.297, 13.672], [-0.926, -7.052, 14.382], [-1.757, -4.149, 14.407], [-2.577, -1.245, 14.423], [-2.52, -7.554, 14.933], [-3.36, -4.659, 14.945], [-4.186, -1.734, 14.95], [0.801, -6.505, 15.753], [-0.018, -3.603, 15.753], [-0.856, -0.674, 15.758], [-0.842, -8.61, 15.934], [-1.683, -5.723, 15.915], [-2.519, -2.807, 15.937], [-2.548, -7.56, 16.704], [-3.391, -4.669, 16.707], [-4.228, -1.752, 16.716], [0.884, -8.054, 17.266], [0.04, -5.162, 17.27], [-0.797, -2.249, 17.258], [-0.824, -6.999, 18.059], [-1.665, -4.112, 18.04], [-2.506, -1.193, 18.036], [0.028, -0.397, 18.221], [1.728, -6.217, 18.22], [0.866, -3.327, 18.215], [0.853, -8.063, 19.029], [0.012, -5.169, 19.041], [-0.839, -2.267, 19.024]]}}], "notes_on_the_results": {"notes": ["the search could add or remove atoms at the chemical potentials given, as if from a reservoir, and the interface energy includes what that gained; had the two crystals been their only source, with pure elements left over, the same cells would give −2.70 J/m², or less if those elements reacted in turn"]}, "run_times": ["structure search with the learned potential PET-MAD, 4 runs (162 to 258 atoms): 633 to 2,210 s each on 16 vCPUs (AMD EPYC, Intel Xeon).", "r²SCAN relaxation in our DFT code, 2 runs (242 to 258 atoms): 548 to 1,574 s each on 16 vCPUs (Intel Xeon).", "r²SCAN single point in our DFT code, 2 runs (242 to 258 atoms): 3,052 to 5,242 s each on 16 vCPUs (Intel Xeon)."]}